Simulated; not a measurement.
{"formula": "CuFeO2", "space_group": "R-3m", "property": "relaxed structure and ground state", "method": {"name": "revPBE", "program": "dft", "in_general": "The crystal is relaxed with density functional theory in a plane-wave PAW code, using revPBE, a GGA functional, with spin. DFT starts from a learned potential's guess (PET-MAD or PET-OMat) where that lies near the starting structure, and from the starting structure too where the guess goes far. A few collinear magnetic orders are tried wherever a moment survives, and the relaxation keeps the starting symmetry unless such an order lowers it. All this is at 0 K, for perfectly ordered crystals, without zero-point energy, spin–orbit coupling, a Hubbard U or long-range dispersion forces."}, "caution": "Some of these results are doubtful; see the notes after them.", "values": {"volume_Å3_per_atom": 11.92, "density_g_per_cm3": 5.27, "formation_energy_eV_per_atom": -0.816, "band_gap_eV": 0.28, "least_direct_gap_eV": 0.37, "magnetic_order": "antiferromagnetic", "net_spin_moment_μB_per_formula_unit": 0.0, "largest_atomic_spin_moment_μB": 3.66}, "structure": {"cell": {"a": 3.092, "c": 17.281}, "sites": [["Cu", "3a", 0, 0, 0], ["Fe", "3b", 0, 0, 0.5], ["O", "6c", 0, 0, 0.107]], "relaxed_in": "revPBE", "starting_structure": "a measured one from the Crystallography Open Database", "before_relaxation": {"space_group": "R-3m", "cell": {"a": 3.035, "c": 17.166}, "sites": [["Cu", "3a", 0, 0, 0], ["Fe", "3b", 0, 0, 0.5], ["O", "6c", 0, 0, 0.104]]}}, "measured": ["Measured at an unlisted temperature: a = 3.035 Å and c = 17.166 Å (Solid State Sciences 5, 1239, 2003; COD 1533117). The relaxed volume is 4.5% larger. In the measured cell, the relaxed fractional coordinates put every atom within 0.06 Å of its measured place."], "notes_on_the_results": {"notes": ["Relaxed CuFeO₂: space group R-3m, 4 atoms in the primitive cell, 11.92 Å³ per atom, 5.27 g/cm³", "Neighbours: Cu has 2 O at 1.85 Å (180° apart). Fe has 6 O at 2.06 Å [FeO₆ octahedron, angles 83 to 97°]. O has 1 Cu at 1.85 Å and 3 Fe at 2.06 Å. The shortest Cu–Cu distance is 3.09 Å, Fe–Fe 3.09 Å and Cu–Fe 3.39 Å.", "Formation energy: −0.816 eV per atom, from fcc Cu (space group Fm-3m), ferromagnetic bcc Fe (space group Im-3m) and O₂ molecules.", "Magnetism: antiferromagnetic, with no net moment. Spins are opposed in 2/3 of the Fe–Fe pairs at 3.09 Å. The moments within atomic spheres, whose radii are about 0.4 of each atom's shortest bond and so grow with it, are Fe ±3.66, O ±0.08 μB.", "This is the lowest state found from 15 collinear starts. On the structure relaxed from parallel spins, rougher runs with fewer k-points give the states these energies in meV per Fe, by the share of Fe–Fe pairs that are opposed: this order (2/3 at 3.09 Å, 1/3 at 5.35 Å and 2/3 at 6.07 Å), −100; 2/3 at 3.09 Å, 1/3 at 5.35 Å and 1/3 at 6.07 Å, −96; 2/3 at 3.09 Å, 2/3 at 5.35 Å and 2/3 at 6.07 Å, −93; 2/3 at 3.09 Å, 2/3 at 5.35 Å and 1/3 at 6.07 Å, −88; parallel, 0. With each relaxed and with the full k-points, this state lies 109 meV per Fe below parallel spins. The list leaves out further states, from −65 up.", "By our own fit to the orders' energies, the Fe–Fe pairs at 3.09 Å favour opposed spins, yet this order has 1/3 of them parallel. So a non-collinear order, which this search leaves out, may be lower on the undistorted crystal, although this order's distortion can make up for that.", "This order strains the crystal by up to 0.7% and shifts atoms by up to 0.01 Å, which is averaged out in the structure above.", "Band gap (revPBE): 0.28 eV, indirect. The least direct gap is 0.37 eV. That is in the zone of the magnetic cell, which is 4 times as large as the crystal's primitive cell and folds its bands."], "on_the_method": {"caveats": ["By our own fit to the orders' energies, the Fe–Fe pairs at 3.09 Å favour opposed spins, yet this order has 1/3 of them parallel. So a non-collinear order, which this search leaves out, may be lower on the undistorted crystal, although this order's distortion can make up for that."]}}, "run_times": {"this_calculation": ["revPBE single point, 19 runs: from 2 s (4 atoms, 400 k-points, light settings) to 74 s (16 atoms, 128 k-points, spin-polarised, light settings) on 4 vCPUs, summing to 5.0 min.", "revPBE single point, 5 runs (spin-polarised): from 13 s (16 atoms, 400 k-points, light settings) to 54 s (16 atoms, 1,568 k-points) on 16 vCPUs (AMD EPYC), summing to 3.1 min.", "revPBE relaxation, 3 runs (4 atoms): from 9 s (1,323 k-points, 4 steps) to 34 s (864 k-points, spin-polarised, 8 steps) on 4 vCPUs (AMD EPYC), summing to 63 s.", "revPBE relaxation, 5 runs (spin-polarised): from 16 s (4 atoms, 4,624 k-points, 4 steps) to 42 s (8 atoms, 384 k-points, 6 steps) on 16 vCPUs (AMD EPYC), summing to 2.2 min.", "revPBE single point with band energies, 3 runs (16 atoms, 1,568 k-points, spin-polarised): from 60 s (bands at 202 k-points) to 2.0 min (bands at 17 k-points) on 16 vCPUs, summing to 4.6 min.", "Together these used 3.1 vCPU-hours."]}}